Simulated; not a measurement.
{"formula": "Zr3Al", "space_group": "Pm-3m", "property": "relaxed structure and ground state", "method": {"name": "LAK", "program": "VASP 6.6.1", "in_general": "The crystal is relaxed with density functional theory in VASP, a plane-wave PAW code, using LAK, a meta-GGA functional, with spin. DFT starts from a learned potential's guess (PET-MAD or PET-OMat) where that lies near the starting structure, and from the starting structure too where the guess goes far. A few collinear magnetic orders are tried wherever a moment survives, and the relaxation keeps the starting symmetry unless such an order lowers it. All this is at 0 K, for perfectly ordered crystals, without zero-point energy, spin–orbit coupling, a Hubbard U or long-range dispersion forces. VASP gives the energies, forces and stresses, and our own optimiser moves the atoms and the cell, with the stress corrected for the finite cutoff."}, "values": {"volume_Å3_per_atom": 22.08, "density_g_per_cm3": 5.65, "formation_energy_eV_per_atom": -0.28, "band_gap_eV": 0.0, "magnetic_order": "antiferromagnetic", "net_spin_moment_μB_per_formula_unit": 0.0, "largest_atomic_spin_moment_μB": 0.38}, "structure": {"cell": {"a": 4.453}, "sites": [["Zr", "3c", 0, 0.5, 0.5], ["Al", "1a", 0, 0, 0]], "relaxed_in": "LAK", "starting_structure": "a calculated one from the Materials Project", "before_relaxation": {"space_group": "Pm-3m", "cell": {"a": 4.377}, "sites": [["Zr", "3c", 0, 0.5, 0.5], ["Al", "1a", 0, 0, 0]]}}, "notes_on_the_results": {"notes": ["Relaxed Zr₃Al: space group Pm-3m, 4 atoms in the primitive cell, 22.08 Å³ per atom, 5.65 g/cm³", "Neighbours: Zr has 8 Zr at 3.15 Å and 4 Al at 3.15 Å [cuboctahedron]. Al has 12 Zr at 3.15 Å [cuboctahedron].", "Formation energy: −0.280 eV per atom, from hcp Zr (space group P6_3/mmc) and fcc Al (space group Fm-3m).", "Magnetism: antiferromagnetic, with no net moment. Spins are opposed in all of the Zr–Zr pairs at 3.15 Å and in 1/3 at 4.45 Å. The moments within atomic spheres, whose radii are about 0.4 of each atom's shortest bond and so grow with it, are Zr ±0.38 and 0.00 μB. DFT often gives a metal weak moments that the real one lacks, so these may not be real.", "This is the lowest state found from seven collinear starts. On the structure relaxed from parallel spins, rougher runs with fewer k-points give the states these energies in meV per magnetic atom, by the share of Zr–Zr pairs that are opposed: this order (all at 3.14 Å), −10.5; 1/3 at 3.14 Å, −3.6; parallel (0.1 μB on Zr), 0; no moments, +1.6. With each relaxed and with the full k-points, this state lies 11.5 meV per magnetic atom below the state without moments. The atoms that count as magnetic here are 2/3 of the Zr.", "This order strains the crystal by up to 1.0%, which is averaged out in the structure above.", "Band gap (LAK): none, so it is a metal. The density of states at the Fermi level, averaged over about 0.1 eV, is 0.76 per eV per atom."]}, "run_times": {"this_calculation": ["VASP, LAK single point, 9 runs (light settings): from 33 s (4 atoms, 54 k-points, spin-polarised) to 6.2 min (8 atoms, 128 k-points, spin-polarised) on 4 vCPUs (AMD EPYC), summing to 25 min.", "VASP, LAK single point (8 atoms, 864 k-points, spin-polarised): 6.8 min on 16 vCPUs (Intel Xeon).", "The learned potential PET-OMat, finite-difference Hessian to precondition DFT's relaxation, 11 runs: from 8 s (8 atoms) to 14 s (4 atoms) on 4 vCPUs (AMD EPYC), summing to 1.9 min.", "VASP, LAK relaxation, 4 runs (4 atoms, spin-polarised, 3 steps): from 3.8 min (250 k-points) to 13 min (256 k-points) on 4 vCPUs (AMD EPYC), summing to 27 min.", "VASP, LAK relaxation, 7 runs (spin-polarised, 3 steps): from 2.6 min (4 atoms, 1,372 k-points) to 5.2 min (8 atoms, 128 k-points) on 16 vCPUs, summing to 27 min.", "VASP, LAK single point with band energies (8 atoms, 864 k-points, bands at 72 k-points, spin-polarised): 15 min on 16 vCPUs (AMD EPYC).", "Together these used 17 vCPU-hours."]}}